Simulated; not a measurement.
{"formula": "C2H5Li2NO6S", "space_group": "Pna2_1", "property": "electric field gradients and quadrupole couplings", "method": {"name": "r²SCAN+rVV10", "program": "dft", "known_error": "In our tests on 74 crystals, 83 quadrupole couplings of various elements lay typically 10% from the measured ones, and within 25% four times in five, though small ones can be far off."}, "notes": ["The gradients are for atoms at rest. Vzz is the tensor's principal value of largest size. A coupling is the size of eQVzz/h, for the isotope's tabulated quadrupole moment Q (Stone, IAEA, INDC(NDS)-0833, 2021). A site's number counts its element's sites in the structure's order.", "Our tests had no ²H, and no ¹⁴N in a molecule. Where water or a CH₃, NH₃ or NH₄ group turns, a measured coupling is an average, and can be far smaller.", "The remaining notes are on the crystal's structure and ground state.", "The gap in r²SCAN+rVV10 is typically 20 to 30% too narrow, by our tests."], "structure": {"cell": {"a": 16.231, "b": 4.934, "c": 7.566}, "sites": [["Li", "4a", 0.1926, 0.2234, 0], ["Li", "4a", 0.2059, 0.2243, 0.4397], ["C", "4a", 0.0519, 0.7053, 0.6987], ["C", "4a", 0.0926, 0.4315, 0.7245], ["O", "4a", 0.0771, 0.7433, 0.2413], ["O", "4a", 0.0976, 0.3379, 0.8779], ["O", "4a", 0.1186, 0.3203, 0.5859], ["O", "4a", 0.1909, 0.4238, 0.2212], ["O", "4a", 0.1935, 0.8407, 0.0544], ["O", "4a", 0.2095, 0.8473, 0.3744], ["N", "4a", 0.0113, 0.7991, 0.8624], ["H", "4a", 0.015, 0.0127, 0.3423], ["H", "4a", 0.0055, 0.6923, 0.5947], ["H", "4a", 0.0354, 0.3291, 0.4013], ["H", "4a", 0.0521, 0.8076, 0.9657], ["H", "4a", 0.0983, 0.8545, 0.6604], ["S", "4a", 0.1669, 0.7144, 0.2241]], "relaxed_in": "r²SCAN+rVV10", "starting_structure": "a measured one from the Crystallography Open Database"}, "values": {"sites": {"Li1": {"Vzz_1e21_V_per_m2": -0.052, "asymmetry": 0.47, "isotope": "7Li", "quadrupole_coupling_size_MHz": 0.051, "highest_NQR_line_MHz": 0.026}, "Li2": {"Vzz_1e21_V_per_m2": -0.052, "asymmetry": 0.12, "isotope": "7Li", "quadrupole_coupling_size_MHz": 0.05, "highest_NQR_line_MHz": 0.025}, "C1": {"Vzz_1e21_V_per_m2": 3.86, "asymmetry": 0.18}, "C2": {"Vzz_1e21_V_per_m2": 3.96, "asymmetry": 0.23}, "O1": {"Vzz_1e21_V_per_m2": 13.3, "asymmetry": 0.03, "isotope": "17O", "quadrupole_coupling_size_MHz": 8.21, "highest_NQR_line_MHz": 2.46}, "O2": {"Vzz_1e21_V_per_m2": -13.2, "asymmetry": 0.5, "isotope": "17O", "quadrupole_coupling_size_MHz": 8.14, "highest_NQR_line_MHz": 2.34}, "O3": {"Vzz_1e21_V_per_m2": -12.6, "asymmetry": 0.64, "isotope": "17O", "quadrupole_coupling_size_MHz": 7.77, "highest_NQR_line_MHz": 2.18}, "O4": {"Vzz_1e21_V_per_m2": 13.8, "asymmetry": 0.05, "isotope": "17O", "quadrupole_coupling_size_MHz": 8.54, "highest_NQR_line_MHz": 2.56}, "O5": {"Vzz_1e21_V_per_m2": 13.8, "asymmetry": 0.07, "isotope": "17O", "quadrupole_coupling_size_MHz": 8.53, "highest_NQR_line_MHz": 2.56}, "O6": {"Vzz_1e21_V_per_m2": 13.7, "asymmetry": 0.08, "isotope": "17O", "quadrupole_coupling_size_MHz": 8.5, "highest_NQR_line_MHz": 2.55}, "N": {"Vzz_1e21_V_per_m2": 1.96, "asymmetry": 0.34, "Vzz_axis": "towards a neighbouring C", "isotope": "14N", "quadrupole_coupling_size_MHz": 0.969, "highest_NQR_line_MHz": 0.808}, "H1": {"Vzz_1e21_V_per_m2": 2.69, "asymmetry": 0.05, "isotope": "2H", "quadrupole_coupling_size_MHz": 0.186, "highest_NQR_line_MHz": 0.142}, "H2": {"Vzz_1e21_V_per_m2": 2.6, "asymmetry": 0.09, "isotope": "2H", "quadrupole_coupling_size_MHz": 0.179, "highest_NQR_line_MHz": 0.139}, "H3": {"Vzz_1e21_V_per_m2": 2.86, "asymmetry": 0.03, "isotope": "2H", "quadrupole_coupling_size_MHz": 0.198, "highest_NQR_line_MHz": 0.15}, "H4": {"Vzz_1e21_V_per_m2": 3.05, "asymmetry": 0.04, "isotope": "2H", "quadrupole_coupling_size_MHz": 0.211, "highest_NQR_line_MHz": 0.16}, "H5": {"Vzz_1e21_V_per_m2": 2.59, "asymmetry": 0.07, "isotope": "2H", "quadrupole_coupling_size_MHz": 0.179, "highest_NQR_line_MHz": 0.138}, "S": {"Vzz_1e21_V_per_m2": -1.12, "asymmetry": 0.39, "isotope": "33S", "quadrupole_coupling_size_MHz": 1.88, "highest_NQR_line_MHz": 0.963}}}, "ground_state": {"method": "r²SCAN+rVV10", "program": "dft", "energy_above_hull_meV_per_atom": 57, "magnetic_order": "none"}, "notes_on_the_results": {"notes": ["By Löwdin's projections, N's p orbital along the axis of Vzz holds 1.27 electrons, and the two across it 1.40 each on average. These counts move charge from anions to cations, so they compare only between sites with like neighbours, and to about 0.03 electron. In our tests an imbalance of under 0.2 electron followed the gradient poorly."]}, "run_times": {"this_property": ["r²SCAN+rVV10 single point with electric field gradients (68 atoms, 64 k-points): 29 s on 16 vCPUs (AMD EPYC).", "r²SCAN+rVV10 single point (68 atoms, 64 k-points): 44 s on 16 vCPUs (AMD EPYC).", "Together these used 19 vCPU-minutes."]}}